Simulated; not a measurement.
{"title": "A matched pair for the selective deposition of Ru: RuCpEt(CO)₂, with Hacac as the inhibitor, on Ru(0001) and on SiOCH", "precursor": "RuCpEt(CO)₂ [dicarbonyl(cyclopentadienyl)(ethyl)ruthenium]", "inhibitor": "Hacac [acetylacetone (enol)]", "co-reactant": "H₂ [hydrogen]", "series": ["Selective deposition: each precursor, after Hacac [acetylacetone (enol)], on two surfaces. The first is bare Ru(0001), and the second is methylated amorphous SiO₂ (a model of SiOCH), with 2.8 Si–CH₃ and 1.4 OH per nm²", "Selective deposition: RuCpEt(CO)₂ [dicarbonyl(cyclopentadienyl)(ethyl)ruthenium], after each inhibitor, on two surfaces. The first is bare Ru(0001), and the second is methylated amorphous SiO₂ (a model of SiOCH), with 2.8 Si–CH₃ and 1.4 OH per nm²"], "method": "Plane-wave PAW DFT, on periodic slabs. Learned potentials quenched any glass and proposed the poses and paths, and r²SCAN+rVV10 refined the lowest, so it gives the structures, bond lengths and charges. The other functionals' energies are single points on those structures, with hybrids only where the slab has a gap. A lower pose or path may exist, and only a few sorts of first reaction were searched. On a layer those were up to three sorts at what is left of the surface, and one attack on the inhibitor.", "known_errors": "Such calculations failed our test of whether they predict a measured selectivity. A kinetic rule, which we fixed beforehand, turned their energies into a call of growth on one surface, on the other, or with no selectivity. It was right for 22 of 50 published cases (44%), where always saying “no selectivity” is right for 25. Of the 25 selective cases it got 6 and had 3 backwards, and it called 9 of the other 25 selective. Where all the functionals agreed it was right for 19 of 38. On 24 further cases it got 11, as does that same guess. This tests the slabs, the energies and that rule together, and says nothing of any one energy's accuracy. The simpler comparisons of rates that are given here weren't tested themselves, and neither they nor the methods' agreement should be read as a forecast of whether or where a film grows. Each surface is one small, ideal patch, which is taken to stay as it is. A rate is that of the most reactive site that was found, however scarce, so a face with few such sites can seem as reactive as one with many. Steps, grain boundaries, dirt, later reactions, the precursor's decomposition in the gas and the growth of nuclei are left out, so a ratio of first steps' rates isn't a film's selectivity. This method's transition states missed our check against measurements: r²SCAN+rVV10 put 18 of 19, mostly of small molecules on silicon and metals, lower against the gas than experiments do, and was off by 0.38 eV on average (76% of their mean size, or 3.7 decades in a rate at 250 °C), and rev-vdW-DF2 by 0.30 eV (59%). A second check judged r²SCAN+rVV10's mean errors by pass marks that we fixed beforehand. Its measurements are mostly of small molecules, and its desorptions mostly of weakly bound ones, near 200 K. The 55 free-energy barriers to desorption from metals were 22% off, mostly too high, which passes, but is no better than guessing one value for all (rev-vdW-DF2 was 30% off, mostly too low, and misses). Without Au and Ag r²SCAN+rVV10's error is 32%, which would miss. The 31 on bare oxides and graphite were 18% off, which passes (rev-vdW-DF2 was 29% off, and misses). The 20 prefactors of desorption were 1.5 decades off, mostly too high, which only just passes, but is no better than guessing one value for all. The 16 free-energy barriers to a first reaction on metals were 26% off, mostly too low, which misses (rev-vdW-DF2 was 26% off, mostly too low, and misses). The 14 free-energy barriers to a layer's decomposition on metals were 51% off, mostly too high, which misses, and is no better than guessing one value for all (rev-vdW-DF2 was 50% off, and misses). The worst was four times too high, in a perfect layer that left its fragments no free site, and 3 more layers gave no value. The 10 chances that a precursor reacts at a collision were 4.2 decades off, too high in 8, which misses, and is no better than guessing one value for all (rev-vdW-DF2 was 4.0 decades off, too high in 8, and misses). About half of those references are our estimates from the dose that saturates a face, whereas the calculation is for its best site. The 12 chances that H₂ or CH₄ reacts at a collision with a metal were 1.6 decades off, too high in 12, which passes (rev-vdW-DF2 was 1.0 decades off, too high in 10, and passes). The 43 full layers' densities were 27% off, which misses. On metals the outcome was right for 42 of 43 molecules that react on heating, and 18 of 27 that leave whole, which misses. Another 5 of its slowest cases hadn't ended. No rate was checked for a precursor of Mo, Ru or Hf, on a native oxide, or for any precursor on a layer. The SiOCH slab may not be in its lowest form. ", "definitions": "Energies are electronic ones, in eV, with no zero-point term. A binding energy, a top and a reaction energy count from the surface and the molecule apart, and are negative where they lie lower. A reaction's top is its highest saddle, or what stands in for one, and its products may lie higher still. Its barrier is that top above the whole molecule's bound state, as it's given. No barrier was searched between that state and the gas or a path's start, so the desorption barrier is taken as the binding's size. A reaction's values are those of the site where its path was followed, and its product may lie lower at another. A table of the fastest reaction's rates takes each method's own fastest at each temperature. But on a layer each reaction's way in from the gas was followed too, and gives the top where it's the harder step. A layer's loss counts from the intact layer, with any co-reactant apart. It's that of one of the better-held molecules, so a weaker one may go sooner, and the last ones later. A method that has no value for it is given r²SCAN+rVV10's in the fates. Those and the uptakes are a freshly dosed layer's, before any co-reactant. A star marks what is bound to the surface, and ·H a molecule or ligand that has taken up a hydrogen.", "rates": {"about": "Rates are by transition-state theory, from each named method's energies on r²SCAN+rVV10's structures, with a value for each temperature. The spread is the range of the methods' logarithms. rev-vdW-DF2 and optB88-vdW are close kin, so their agreement shows little. Gases are ideal, with their translation, rigid rotation, symmetry number and spin. Calculated vibrations are r²SCAN+rVV10's harmonic ones, of the whole molecule and of the surface's light atoms that it engages. A small imaginary one counts as real, and any under 50 cm⁻¹ is raised to that. Estimated vibrations come from a rule of ours, which turns a gas's rigid motions into soft vibrations and is fitted to calculated ones, so their prefactors are only typical ones. On 919 calculated states, most of them outside that fit, it misses the free energy's thermal part by 12% on average (about 13-fold in a rate at 280 °C), and by far more with bulky ligands, so it's shifted to match a like calculated state where there is one. For a bulky precursor that is bonded or reacting on an insulator's layer, that shift instead comes from fits of ours to how tightly its structure is held, made on about 4,000 calculated states. With each face left out in turn, they miss those states' thermal part by 5% on average (about threefold in a rate at 250 °C). They're less sure in the most crowded states, and at a top that is no saddle. On a conductor's layer the same fits are used, and are less sure, since they were made on insulators. They're corrected there by half of their mean miss on the clean face, for that precursor or else for others. Every site is taken to cover 0.2 nm², to match the calculated one, to ignore its neighbours and to trap each molecule that strikes it while it's empty. Desorption follows from that by detailed balance. “At once” marks a constant over kT/h, about 10¹³ s⁻¹, where this theory fails and no spread is given. A reaction's rate is how fast an unreacted site is converted for good, if that were its only reaction. A product can fall back until its by-product leaves, or until a further step uses it up, which is assumed to take a second. Only the time that a site spends unreacted is counted, so a rate can exceed that step's. A layer's group that leaves as a molecule counts as lost only once it's in the gas. An H atom that splits off an arriving molecule on a metal is assumed not to return. The rate includes the wait for a molecule, so it can't exceed the collisions, and methods that all reach that limit may still differ on the barrier. Tunnelling, other conformers and a weakly bound molecule's free gliding are left out, so the spread isn't the whole error. These are single steps on an ideal face, and not rates of growth.", "celsius": [150, 250, 350], "pressures_Pa": {"precursor": 10, "inhibitor": 100, "co-reactant": 100}}, "surfaces": {"Ru(0001)": {"is": "bare Ru(0001)", "work_function_eV": {"r²SCAN+rVV10": 5.15}}, "SiOCH": {"is": "methylated amorphous SiO₂ (a model of SiOCH), with 2.8 Si–CH₃ and 1.4 OH per nm²", "note": "This is one patch of 1.5 nm² of one glass, whose sites differ from each other and from other patches'. It has strained small rings, and hollows about 5 Å deep. Its methyls are all on top, where a real low-k film also has them inside, and often pores.", "slab's_band_edges_from_the_vacuum_eV": {"r²SCAN+rVV10": {"highest_filled": -7.73, "lowest_empty": -1.43}, "HSE06-D3(BJ)": {"highest_filled": -8.57, "lowest_empty": -1.24}}}}, "precursor_on_the_clean_surfaces": {"Ru(0001)": {"cell": "1.01 nm², 64 atoms before the gas, 3×3 k-points and 540 eV", "whole_molecule": {"held_by": "5 bonds between its C and the face's Ru, 2 bonds between its O and the face's Ru and 3 bonds between its Ru and the face's Ru", "shortest_distances_Å": {"its C to the face's Ru": 2.04, "its O to the face's Ru": 2.13, "its Ru to the face's Ru": 2.79}, "its_most_stretched_bond": "C–O, by 9%", "bader_charge_of_the_bound_molecule_e": -0.93, "binding_energy_eV": {"r²SCAN+rVV10": -3.23, "rev-vdW-DF2": -2.72, "optB88-vdW": -2.55, "spread": "0.68 eV (21%)"}, "vibrations": "calculated", "desorption": {"log10_prefactor_per_second_at_250_C": 19.8, "log10_rate_constant_per_second": {"r²SCAN+rVV10": [-18.4, -11.1, -6.1], "rev-vdW-DF2": [-12.3, -6.1, -2.0], "optB88-vdW": [-10.3, -4.5, -0.6], "spread": [8.1, 6.6, 5.5]}}}, "fastest_reaction_by_r²SCAN+rVV10_at_250_C": {"equation": "RuCpEt(CO)₂ → C₉H₉O₂Ru* + H*, by C–H scission", "doubts": ["Some of these results are doubtful; see the notes after them."], "sort": "scission of one of its C–H bonds", "lengths_at_its_top_Å": {"C–H, parting": 1.43}, "bader_charge_of_the_gas's_atoms_at_its_end_e": -1.42, "barrier_eV": {"r²SCAN+rVV10": 0.19, "rev-vdW-DF2": 0.19, "optB88-vdW": 0.32, "spread": "0.13 eV (68%)"}, "top_eV": {"r²SCAN+rVV10": -3.04, "rev-vdW-DF2": -2.52, "optB88-vdW": -2.23, "spread": "0.81 eV (27%)"}, "reaction_energy_eV": {"r²SCAN+rVV10": -3.64, "rev-vdW-DF2": -3.07, "optB88-vdW": -2.77, "spread": "0.87 eV (24%)"}, "vibrations": "calculated and estimated", "log10_prefactor_per_second_at_250_C": 12.9, "notes_on_the_results": {"doubts": ["Another proposed path, which might be lower, came to nothing in DFT."]}}, "log10_rate_of_the_fastest_reaction_per_site_per_second": {"r²SCAN+rVV10": [4.2, 4.2, 4.1], "rev-vdW-DF2": [4.2, 4.2, 4.1], "optB88-vdW": [4.2, 4.2, 4.1], "spread": [0.0, 0.0, 0.0]}, "other_reactions": [{"equation": "RuCpEt(CO)₂ → Ru(C₅H₅)Et(CO)* + CO*", "doubts": ["Some of these results are doubtful; see the notes after them."], "r²SCAN+rVV10": {"reaction_energy_eV": -3.89}, "notes_on_the_results": {"doubts": ["Its reaction energy is that of a lower form of the product, to which no way was calculated."]}}]}, "SiOCH": {"cell": "1.45 nm², 109 atoms before the gas, 1×1 k-points and 540 eV", "doubts": ["Some of these results are doubtful; see the notes after them."], "whole_molecule": {"held_by": "1 hydrogen bond between its O and the face's H", "shortest_distances_Å": {"its O to the face's H": 1.98}, "bader_charge_of_the_bound_molecule_e": 0.0, "binding_energy_eV": {"r²SCAN+rVV10": -0.77, "rev-vdW-DF2": -0.7, "optB88-vdW": -0.99, "HSE06-D3(BJ)": -0.85, "ωB97M-V": -0.78, "spread": "0.29 eV (38%)"}, "vibrations": "calculated", "desorption": {"log10_prefactor_per_second_at_250_C": 18.4, "log10_rate_constant_per_second": {"r²SCAN+rVV10": [10.6, 12.1, 13.1], "rev-vdW-DF2": [11.4, 12.8, "at once"], "optB88-vdW": [8.0, 10.0, 11.3], "HSE06-D3(BJ)": [9.6, 11.3, 12.4], "ωB97M-V": [10.4, 12.0, 13.0], "spread": [3.4, 2.8, null]}}}, "fastest_reaction_by_r²SCAN+rVV10_at_250_C": {"equation": "O–H* + RuCpEt(CO)₂ → O–RuEt(CO)₂* + CpH", "sort": "exchange of its C₅H₅ with the face's O–H", "lengths_at_its_top_Å": {"O–H, parting": 1.29, "H–C, forming": 1.33, "Ru–O, forming": 2.11}, "barrier_eV": {"r²SCAN+rVV10": 1.29, "rev-vdW-DF2": 1.29, "optB88-vdW": 1.25, "HSE06-D3(BJ)": 1.37, "ωB97M-V": 1.6, "spread": "0.35 eV (27%)"}, "top_eV": {"r²SCAN+rVV10": 0.52, "rev-vdW-DF2": 0.6, "optB88-vdW": 0.27, "HSE06-D3(BJ)": 0.53, "ωB97M-V": 0.83, "spread": "0.56 eV (108%)"}, "reaction_energy_with_the_by_product_in_the_gas_eV": {"r²SCAN+rVV10": 1.24, "rev-vdW-DF2": 1.18, "optB88-vdW": 0.94, "HSE06-D3(BJ)": 1.18, "ωB97M-V": 1.43, "spread": "0.49 eV (40%)"}, "desorption_barrier_of_the_by_product_eV": {"r²SCAN+rVV10": 1.05, "rev-vdW-DF2": 0.92, "optB88-vdW": 1.09, "HSE06-D3(BJ)": 1.02, "ωB97M-V": 1.12, "spread": "0.20 eV (19%)"}, "vibrations": "calculated", "log10_prefactor_per_second_at_250_C": 12.8}, "log10_rate_of_the_fastest_reaction_per_site_per_second": {"r²SCAN+rVV10": [-10.8, -8.1, -6.3], "rev-vdW-DF2": [-10.1, -7.6, -6.3], "optB88-vdW": [-7.3, -5.3, -4.0], "HSE06-D3(BJ)": [-10.1, -7.6, -6.0], "ωB97M-V": [-10.1, -8.5, -7.3], "spread": [3.5, 3.2, 3.3]}, "other_reactions": [{"equation": "O–H* + RuCpEt(CO)₂ → O–Ru(C₅H₅)(CO)₂* + C₂H₆", "doubts": ["Some of these results are doubtful; see the notes after them."], "r²SCAN+rVV10": {"reaction_energy_with_the_by_product_in_the_gas_eV": -0.51}, "notes_on_the_results": {"doubts": ["Another proposed path, which might be lower, came to nothing in DFT."]}}, {"equation": "RuCpEt(CO)₂ → Ru(C₅H₅)Et(CO)* + CO", "r²SCAN+rVV10": {"reaction_energy_with_the_by_product_in_the_gas_eV": 1.57}}], "notes_on_the_results": {"doubts": ["D3's coefficients for Ru switch near these structures, by a step of about 0.09 eV for each such atom, so HSE06-D3(BJ)'s values are less sure."]}}}, "inhibitor_on_the_clean_surfaces": {"Ru(0001)": {"cell": "1.01 nm², 64 atoms before the gas, 3×3 k-points and 540 eV", "whole_molecule": {"held_by": "4 bonds between its C and the face's Ru, 2 bonds between its O and the face's Ru and 1 bond between its H and the face's Ru", "shortest_distances_Å": {"its C to the face's Ru": 2.18, "its O to the face's Ru": 2.11, "its H to the face's Ru": 1.83}, "its_most_stretched_bond": "C–H, by 9%", "bader_charge_of_the_bound_molecule_e": -0.6, "binding_energy_eV": {"r²SCAN+rVV10": -2.17, "rev-vdW-DF2": -1.67, "optB88-vdW": -1.52, "spread": "0.65 eV (30%)"}, "vibrations": "calculated", "desorption": {"log10_prefactor_per_second_at_250_C": 20.0, "log10_rate_constant_per_second": {"r²SCAN+rVV10": [-6.1, -1.1, 2.3], "rev-vdW-DF2": [-0.2, 3.7, 6.3], "optB88-vdW": [1.5, 5.1, 7.5], "spread": [7.6, 6.2, 5.2]}}}, "fastest_reaction_by_r²SCAN+rVV10_at_250_C": {"equation": "Hacac → C₅H₇O₂* + H*, by C–H scission", "doubts": ["Some of these results are doubtful; see the notes after them."], "sort": "scission of one of its C–H bonds", "lengths_at_its_top_Å": {"C–H, parting": 1.39}, "bader_charge_of_the_gas's_atoms_at_its_end_e": -1.01, "barrier_eV": {"r²SCAN+rVV10": 0.03, "rev-vdW-DF2": 0.03, "optB88-vdW": 0.06, "spread": "0.03 eV"}, "reaction_energy_eV": {"r²SCAN+rVV10": -3.0, "rev-vdW-DF2": -2.44, "optB88-vdW": -2.28, "spread": "0.72 eV (24%)"}, "vibrations": "calculated", "notes_on_the_results": {"doubts": ["Its reaction energy is that of a lower form of the product, to which no way was calculated."]}}, "log10_rate_of_the_fastest_reaction_per_site_per_second": {"r²SCAN+rVV10": [5.4, 5.4, 5.3], "rev-vdW-DF2": [5.4, 5.4, 5.3], "optB88-vdW": [5.4, 5.4, 5.3], "spread": [0.0, 0.0, 0.0]}, "other_reactions": [{"equation": "Hacac → acac* + H*, by O–H scission", "doubts": ["Some of these results are doubtful; see the notes after them."], "r²SCAN+rVV10": {"reaction_energy_eV": -2.68}, "notes_on_the_results": {"doubts": ["Its reaction energy is that of a lower form of the product, to which no way was calculated."]}}]}, "SiOCH": {"cell": "1.45 nm², 109 atoms before the gas, 1×1 k-points and 540 eV", "whole_molecule": {"held_by": "1 hydrogen bond between its O and the face's H", "shortest_distances_Å": {"its O to the face's H": 1.67}, "bader_charge_of_the_bound_molecule_e": 0.04, "binding_energy_eV": {"r²SCAN+rVV10": -0.84, "rev-vdW-DF2": -0.79, "optB88-vdW": -1.01, "HSE06-D3(BJ)": -0.89, "ωB97M-V": -0.87, "spread": "0.22 eV (26%)"}, "vibrations": "calculated", "desorption": {"log10_prefactor_per_second_at_250_C": 17.5, "log10_rate_constant_per_second": {"r²SCAN+rVV10": [8.8, 10.5, 11.6], "rev-vdW-DF2": [9.4, 11.0, 12.0], "optB88-vdW": [6.8, 8.9, 10.3], "HSE06-D3(BJ)": [8.2, 10.0, 11.2], "ωB97M-V": [8.5, 10.2, 11.4], "spread": [2.6, 2.1, 1.7]}}}, "fastest_reaction_by_r²SCAN+rVV10_at_250_C": {"equation": "OH* + Hacac → acac* + H₂O", "doubts": ["Its top is the highest structure on the lowest way through all that DFT's search calculated, and may be no true saddle.", "Some of these results are doubtful; see the notes after them."], "sort": "condensation of its O–H with the face's O–H group", "lengths_at_its_top_Å": {"O–H, parting": 2.33, "Si–O, parting": 2.37, "H–O, forming": 0.98, "Si–O, forming": 1.65}, "barrier_eV": {"r²SCAN+rVV10": 1.14, "rev-vdW-DF2": 1.24, "optB88-vdW": 1.19, "HSE06-D3(BJ)": 1.22, "ωB97M-V": 1.07, "spread": "0.17 eV (15%)"}, "reaction_energy_with_the_by_product_in_the_gas_eV": {"r²SCAN+rVV10": 0.31, "rev-vdW-DF2": 0.36, "optB88-vdW": 0.1, "HSE06-D3(BJ)": 0.22, "ωB97M-V": 0.09, "spread": "0.27 eV (87%)"}, "the_same_with_the_product_settled_to_a_lower_form_which_the_rates_do_not_use_eV": {"r²SCAN+rVV10": 0.0, "rev-vdW-DF2": 0.05, "optB88-vdW": -0.13, "HSE06-D3(BJ)": -0.03, "ωB97M-V": -0.12, "spread": "0.18 eV"}, "desorption_barrier_of_the_by_product_eV": {"r²SCAN+rVV10": 0.28, "rev-vdW-DF2": 0.21, "optB88-vdW": 0.26, "HSE06-D3(BJ)": 0.23, "ωB97M-V": 0.26, "spread": "0.07 eV (25%)"}, "vibrations": "calculated", "log10_prefactor_per_second_at_250_C": 11.7, "notes_on_the_results": {"doubts": ["An approximate top stands in for its transition state, so its rate is rough."]}}, "log10_rate_of_the_fastest_reaction_per_site_per_second": {"r²SCAN+rVV10": [-5.6, -4.7, -4.0], "rev-vdW-DF2": [-7.5, -6.2, -5.3], "optB88-vdW": [-4.3, -3.6, -3.1], "HSE06-D3(BJ)": [-6.1, -5.0, -4.3], "ωB97M-V": [-4.4, -3.7, -3.2], "spread": [3.2, 2.6, 2.2]}, "other_reactions": [{"equation": "Hacac → acac* + H*, by O–H scission, opening one of the face's Si–O bonds", "r²SCAN+rVV10": {"reaction_energy_eV": -1.02}, "notes_on_the_results": {"doubts": ["A path with a saddle 0.10 eV lower was passed over, for its poorer product or its other stages."]}}]}}, "inhibitor_layers": {"Ru(0001)": {"form": "a layer of C₅H₇O₂ from Hacac, held by C–Ru and O–Ru bonds (Hacac → C₅H₇O₂* + ½ H₂)", "molecules_in_the_cell": 4, "molecules_per_nm2": 2.5, "height_Å": 4.5, "bonds_to_the_face": {"C–Ru": {"for_each_molecule": 3.0, "mean_Å": 2.25}, "O–Ru": {"for_each_molecule": 1.8, "mean_Å": 2.17}}, "share_of_the_face_hidden_from_above": 0.89, "widest_opening_from_above_Å": 1.5, "widest_opening_with_one_missing_Å": 3.9, "energy_of_adding_the_first_eV": {"r²SCAN+rVV10": -2.35, "rev-vdW-DF2": -1.91, "optB88-vdW": -1.8, "spread": "0.55 eV (23%)"}}, "SiOCH": {"form": "a layer of C₅H₇O₂ from Hacac, held by O–Si bonds, in place of some of the face's OH (Hacac + OH* → C₅H₇O₂* + H₂O)", "doubts": ["Some of these results are doubtful; see the notes after them."], "molecules_in_the_cell": 1, "molecules_per_nm2": 0.7, "height_Å": 2.1, "bonds_to_the_face": {"O–Si": {"for_each_molecule": 2.0, "mean_Å": 1.8}}, "share_of_the_face_hidden_from_above": 0.25, "widest_opening_from_above_Å": 8.6, "face's_protons_left_in_the_cell": {"O–H": 1}, "energy_of_adding_the_first_eV": {"r²SCAN+rVV10": 0.0, "rev-vdW-DF2": 0.04, "optB88-vdW": -0.14, "HSE06-D3(BJ)": -0.03, "ωB97M-V": -0.12, "spread": "0.18 eV"}, "notes_on_the_results": {"doubts": ["By r²SCAN+rVV10 this form wouldn't be taken up in 100 s at 100 Pa and then stay for a second, between 100 and 300 °C, so the layer may not form.", "The layer that we call full hides 25% of the face, not counting the face's own groups, and has an opening 8.6 Å wide. Molecules in another form might fill that."]}}}, "precursor_on_a_full_layer": {"Ru(0001)": {"cell": "1.57 nm², with 156 atoms in the slab and its layer, 2×2 k-points and a cutoff of 540 eV", "whole_molecule": {"held_by": "no bond or hydrogen bond, going by distances", "shortest_distances_Å": {"its H to an inhibitor's O": 2.54}, "height_of_its_Ru_above_the_undisturbed_layer's_highest_heavy_atom_Å": 0.4, "bader_charge_of_the_bound_molecule_e": -0.01, "binding_energy_eV": {"r²SCAN+rVV10": -0.81, "rev-vdW-DF2": -0.69, "optB88-vdW": -0.94, "spread": "0.25 eV (31%)"}, "vibrations": "estimated", "desorption": {"log10_prefactor_per_second_at_250_C": 17.9, "log10_rate_constant_per_second": {"r²SCAN+rVV10": [9.6, 11.2, 12.3], "rev-vdW-DF2": [11.0, 12.4, "at once"], "optB88-vdW": [8.1, 10.0, 11.2], "spread": [2.9, 2.4, null]}}}, "fastest_reaction_by_r²SCAN+rVV10_at_250_C": {"equation": "RuCpEt(CO)₂ → C₉H₉O₂Ru* + H*, by C–H scission", "doubts": ["Some of these results are doubtful; see the notes after them."], "sort": "scission of one of its C–H bonds", "lengths_at_its_top_Å": {"C–H, parting": 1.51}, "barrier_eV": {"r²SCAN+rVV10": 1.46, "rev-vdW-DF2": 1.36, "optB88-vdW": 1.29, "spread": "0.17 eV (12%)"}, "top_eV": {"r²SCAN+rVV10": 0.65, "rev-vdW-DF2": 0.66, "optB88-vdW": 0.35, "spread": "0.31 eV (48%)"}, "reaction_energy_eV": {"r²SCAN+rVV10": -0.01, "rev-vdW-DF2": 0.12, "optB88-vdW": -0.15, "spread": "0.27 eV"}, "vibrations": "estimated", "log10_prefactor_per_second_at_250_C": 11.9, "notes_on_the_results": {"doubts": ["By r²SCAN+rVV10 at 250 °C its H could return within a second, so its rate holds only if that H is carried off.", "The search moved inhibitors by up to 4.4 Å across the face, and the energies include that. No barrier to those moves was calculated, so the layer may block more than this shows."]}}, "log10_rate_of_the_fastest_reaction_per_site_per_second": {"r²SCAN+rVV10": [-8.8, -7.5, -6.6], "rev-vdW-DF2": [-9.0, -7.7, -6.8], "optB88-vdW": [-5.3, -4.7, -4.2], "spread": [3.7, 3.0, 2.6]}, "other_reactions": [{"equation": "[C₅H₆O₂]H* + RuCpEt(CO)₂ → [C₅H₆O₂]Ru(C₅H₅)(CO)₂* + C₂H₆, where the inhibitor's group is in square brackets", "doubts": ["Some of these results are doubtful; see the notes after them."], "r²SCAN+rVV10": {"reaction_energy_with_the_by_product_adsorbed_eV": -0.01}, "notes_on_the_results": {"doubts": ["The surface without what leaves has no sound energy, so the rate takes that leaving to be free."]}}]}, "SiOCH": "It wasn't calculated, since this layer isn't shown to stay at any of these temperatures, by any of the methods."}, "precursor_on_a_layer_with_one_molecule_missing": {"Ru(0001)": {"cell": "1.57 nm², with 142 atoms in the slab and its layer, 2×2 k-points and a cutoff of 540 eV", "doubts": ["Some of these results are doubtful; see the notes after them."], "whole_molecule": {"held_by": "no bond or hydrogen bond, going by distances", "shortest_distances_Å": {"its H to the face's Ru": 2.79}, "height_of_its_Ru_above_the_undisturbed_layer's_highest_heavy_atom_Å": 2.6, "bader_charge_of_the_bound_molecule_e": -0.02, "binding_energy_eV": {"r²SCAN+rVV10": -0.92, "rev-vdW-DF2": -0.75, "optB88-vdW": -0.99, "spread": "0.24 eV (26%)"}, "vibrations": "estimated", "desorption": {"log10_prefactor_per_second_at_250_C": 17.9, "log10_rate_constant_per_second": {"r²SCAN+rVV10": [8.3, 10.2, 11.4], "rev-vdW-DF2": [10.4, 11.8, 12.8], "optB88-vdW": [7.5, 9.5, 10.8], "spread": [2.9, 2.3, 2.0]}}}, "fastest_reaction_by_r²SCAN+rVV10_at_250_C": {"equation": "RuCpEt(CO)₂ → C₉H₉O₂Ru* + H*, by C–H scission", "doubts": ["Some of these results are doubtful; see the notes after them."], "sort": "scission of one of its C–H bonds", "lengths_at_its_top_Å": {"C–H, parting": 1.32}, "barrier_eV": {"r²SCAN+rVV10": 0.08, "rev-vdW-DF2": 0.43, "optB88-vdW": 0.7, "spread": "0.62 eV"}, "top_eV": {"r²SCAN+rVV10": -0.84, "rev-vdW-DF2": -0.31, "optB88-vdW": -0.29, "spread": "0.55 eV (65%)"}, "reaction_energy_eV": {"r²SCAN+rVV10": -1.34, "rev-vdW-DF2": -0.77, "optB88-vdW": -0.72, "spread": "0.62 eV (46%)"}, "vibrations": "estimated", "log10_prefactor_per_second_at_250_C": 9.9, "notes_on_the_results": {"doubts": ["By r²SCAN+rVV10 at 250 °C its H could return within a second, so its rate holds only if that H is carried off."]}}, "log10_rate_of_the_fastest_reaction_per_site_per_second": {"r²SCAN+rVV10": [4.2, 4.1, 3.2], "rev-vdW-DF2": [0.5, -0.4, -1.0], "optB88-vdW": [0.3, -0.6, -1.1], "spread": [3.9, 4.7, 4.3]}, "notes_on_the_results": {"doubts": ["The whole precursor also has a lower state between the inhibitors. In r²SCAN+rVV10 it lies at -1.56 eV from the gas, and a held structure on that way in at -0.38. The rates don't wait in it, and so may be too high where it's cool."]}}, "SiOCH": "It wasn't calculated, since this layer isn't shown to stay at any of these temperatures, by any of the methods."}, "comparison": {"about": "These are calculated steps on ideal slabs, and no forecast of whether or where a film grows, even where the methods agree. A rule that we built on such steps called 22 of 50 published cases of selective deposition rightly (44%), where always saying “no selectivity” gets 25. What follows comes from the same states as the rates above. The precursor's uptake is how often an empty site gains it for at least a second. Where the bound molecule stays that long, every collision is assumed to count, less any that a calculated saddle before that state turns back. Otherwise it's the collisions times the chance of its likeliest reaction that leaves its central atom there. It has a range where a product can fall back or carry that atom off, or where the whole molecule, if it ignored its neighbours, would fill most sites but leaves within a second, as the further step that uses that state up takes a second or no time. Where r²SCAN+rVV10 has a by-product leave within that second, its calculated exit is the further step, and gives no range. By our own criterion the inhibitor stays where a lone molecule takes the layer's form within 100 s at 100 Pa, and then can't return to the gas within a second. A form that loses an H to a metal, or an acidic one to a bare metallic nitride's N or a metal's adsorbed O (whose hop to the metal is assumed), stays instead unless it's over 0.2 eV uphill in free energy, with that H adsorbed or gone as H₂ at 0.1 Pa, and always where we lack the H's energy. The layer is then taken to be complete, unless heat removes one of its molecules, or takes one over the top of a scission on a metal (other than a β hydrogen's), within a second, which may only thin it, and the precursor then has no rate. Nor has it where a form that wouldn't last crosses such a top, or loses one of two fragments other than H, sooner than it returns to the gas. Otherwise, where no form stays the surface is taken to be clean, though a few molecules may still break there, and where only another form does, whose layer wasn't calculated, the precursor has no rate. A layer is full by our own cut-off on what a further molecule gains, and a missing molecule's site is as it was before the inhibitor came. Further bonds, cross-links and reactions of a molecule's leftover ligands are left out, and only a few sorts of loss were searched. A form that has given off a by-product is assumed not to return, though on a hydroxylated oxide it might, by taking a neighbouring OH's proton.", "the_inhibitor's_fate": {"Ru(0001)": {"note": "These leave out its decomposition, which has no calculated rate.", "r²SCAN+rVV10": ["stays unless it decomposes", "stays unless it decomposes", "stays unless it decomposes"], "rev-vdW-DF2": ["stays unless it decomposes", "stays unless it decomposes", "stays but may not fill its layer"], "optB88-vdW": ["stays unless it decomposes", "stays unless it decomposes", "stays but may not fill its layer"]}, "SiOCH": {"r²SCAN+rVV10": ["reacts too slowly to stay", "reacts too slowly to stay", "reacts too slowly to stay"], "rev-vdW-DF2": ["reacts too slowly to stay", "reacts too slowly to stay", "reacts too slowly to stay"], "optB88-vdW": ["reacts too slowly to stay", "reacts too slowly to stay", "reacts too slowly to stay"], "HSE06-D3(BJ)": ["reacts too slowly to stay", "reacts too slowly to stay", "reacts too slowly to stay"], "ωB97M-V": ["reacts too slowly to stay", "reacts too slowly to stay", "reacts too slowly to stay"]}}, "log10_of_the_precursor's_uptake_on_Ru(0001)_over_that_on_SiOCH": {"without the inhibitor": {"r²SCAN+rVV10": [15.0, 12.3, 10.4], "rev-vdW-DF2": [14.3, 11.8, 10.4], "optB88-vdW": [11.5, 9.4, 8.1], "spread": [3.5, 2.9, 2.3]}}, "at_250_C": {"the inhibitor": "By r²SCAN+rVV10, on Ru(0001) the inhibitor stays unless it decomposes, and on SiOCH it reacts too slowly to stay. On Ru(0001) no rate is given for the layer's loss by heat or H₂. On SiOCH the inhibitor would react in about 10^4.7 s, so a longer dose or a slightly lower barrier would leave some of it. On SiOCH the inhibitor's own barrier is rough, as its top is no saddle. The film's own surface is like Ru(0001), so in this model further doses of the inhibitor would fare on the film as they do there.", "without the inhibitor": "By r²SCAN+rVV10, on Ru(0001) the precursor binds by 3.2 eV and stays, and is assumed to be taken up at every collision, which is an upper limit, as any barrier on its way in is left out. On SiOCH the precursor is taken up by reacting (O–H* + RuCpEt(CO)₂ → O–RuEt(CO)₂* + CpH), at about 10^-8 s⁻¹. Its calculated uptake is at least tenfold faster on Ru(0001) by all 3 methods."}}, "run_times": {"about": "Measured hours of all the calculations that this pair draws on, most of which other records share. A card is a GPU.", "programs": ["dft", "dft", "PET-MAD-S 1.6.0", "dft-python", "simple-dftd3 1.7"], "r²SCAN+rVV10": {"core_hours": 1997.46, "card_hours": 0.31}, "rev-vdW-DF2": {"core_hours": 237.22}, "optB88-vdW": {"core_hours": 265.08}, "HSE06-D3(BJ)": {"core_hours": 3.93, "card_hours": 0.1}, "ωB97M-V": {"core_hours": 13.88, "card_hours": 0.27}, "searches, and other runs": {"core_hours": 646.81, "card_hours": 0.35}}}